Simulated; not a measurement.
{"series": "Monolayers with P on the site of an anion", "what_changes": "the host", "about": "These values are gathered from the members' own records, and the series may have further members that aren't given here. A pair of members is compared in the methods that have both. The methods disagree on it if two put it in opposite orders, each by more than any stated margin, and it's otherwise too close to tell if one is within that margin. Signs are counted likewise. A percentage is null where the mean size is within the margin. Agreement between methods doesn't show that they're right.", "quantities": [{"quantity": "the neutral defect's formation energy, with every element from its own phase, in eV", "methods_and_checks": ["Plane-wave DFT, of single defects or pairs in free-standing monolayers, in cells of 72 to 252 sites at Γ, with no spin–orbit coupling. Each charge's lowest shape and spin was searched for, and charged cells are corrected to a lone defect. HSE06, r²SCAN+rVV10 and rev-vdW-DF2 are relaxed on their own lattices. The screened hybrid, whose exact exchange follows the sheet's screening, is a single point on HSE06's structure. X_Y is X on a site of Y, v a vacancy, ad an adatom and i an interstitial. The levels missed their lab check, by about 15% of the gap against 12 that were measured on substrates, and ordered those no better than chance. HSE06's type of doping was right in 24 of 26 cases. No formation energy was checked against a measurement."], "members": [{"member": "P_S in MoS₂", "HSE06": 2.08, "r²SCAN+rVV10": 2.07, "rev-vdW-DF2": 2.02}, {"member": "P_S in WS₂", "HSE06": 2.2, "r²SCAN+rVV10": 2.15, "rev-vdW-DF2": 2.08}, {"member": "P_Se in WSe₂", "HSE06": 1.58, "r²SCAN+rVV10": 1.5, "rev-vdW-DF2": 1.4}, {"member": "P_Se in MoSe₂", "HSE06": 1.56, "r²SCAN+rVV10": 1.52, "rev-vdW-DF2": 1.42}, {"member": "P_Te in MoTe₂", "HSE06": 0.68, "r²SCAN+rVV10": 0.61, "rev-vdW-DF2": 0.56}, {"member": "P_N in h-BN", "note": "The defect bends or strains the whole cell, so its energies depend on the cell's size, and a substrate would change them.", "HSE06": 4.03, "r²SCAN+rVV10": 4.17, "rev-vdW-DF2": 4.04}, {"member": "P_Se in InSe", "HSE06": 2.05, "r²SCAN+rVV10": 2.01, "rev-vdW-DF2": 1.85}, {"member": "P_S in HfS₂", "note": "In rev-vdW-DF2 a carrier spreads over the cell, unlike in HSE06.", "HSE06": 3.12, "r²SCAN+rVV10": 3.11, "rev-vdW-DF2": 2.88}, {"member": "P_S in ZrS₂", "note": "In rev-vdW-DF2 a carrier spreads over the cell, unlike in HSE06.", "HSE06": 3.05, "r²SCAN+rVV10": 3.04, "rev-vdW-DF2": 2.84}, {"member": "P_Se in HfSe₂", "note": "A carrier spreads over the cell, so this value depends on the cell's size. In r²SCAN+rVV10 it moves by +0.24 eV from Γ to the zone's boundary.", "HSE06": 2.45, "r²SCAN+rVV10": 2.18, "rev-vdW-DF2": 1.76}, {"member": "P_Se in ZrSe₂", "note": "A carrier spreads over the cell, so this value depends on the cell's size. In r²SCAN+rVV10 it moves by +0.25 eV from Γ to the zone's boundary.", "HSE06": 2.41, "r²SCAN+rVV10": 2.2, "rev-vdW-DF2": 1.76}, {"member": "P_Se in PtSe₂", "HSE06": 0.97, "r²SCAN+rVV10": 0.92, "rev-vdW-DF2": 0.83}, {"member": "P_S in PtS₂", "HSE06": 1.12, "r²SCAN+rVV10": 1.13, "rev-vdW-DF2": 1.07}, {"member": "P_S in SnS₂", "HSE06": 2.35, "r²SCAN+rVV10": 2.39, "rev-vdW-DF2": 2.24}, {"member": "P_Se in SnSe₂", "HSE06": 2.1, "r²SCAN+rVV10": 2.09, "rev-vdW-DF2": 1.94}, {"member": "P_Se in PdSe₂", "HSE06": 0.69, "r²SCAN+rVV10": 0.6, "rev-vdW-DF2": 0.58}, {"member": "P_Se in GaSe", "HSE06": 1.86, "r²SCAN+rVV10": 1.76, "rev-vdW-DF2": 1.63}, {"member": "P_S in GaS", "HSE06": 2.11, "r²SCAN+rVV10": 2.09, "rev-vdW-DF2": 1.98}, {"member": "P_Te in GaTe", "HSE06": 1.3, "r²SCAN+rVV10": 1.13, "rev-vdW-DF2": 1.05}, {"member": "P_N in MoSi₂N₄", "HSE06": 2.51, "r²SCAN+rVV10": 2.71, "rev-vdW-DF2": 2.48}, {"member": "P_N(inner) in MoSi₂N₄", "HSE06": 3.37, "r²SCAN+rVV10": 3.72, "rev-vdW-DF2": 3.42}, {"member": "P_N in WSi₂N₄", "HSE06": 2.46, "r²SCAN+rVV10": 2.7, "rev-vdW-DF2": 2.45}, {"member": "P_N(inner) in WSi₂N₄", "HSE06": 3.77, "r²SCAN+rVV10": 4.09, "rev-vdW-DF2": 3.78}, {"member": "P_S in SnS", "HSE06": 2.0, "r²SCAN+rVV10": 1.95, "rev-vdW-DF2": 1.89}, {"member": "P_Se in SnSe", "note": "A carrier spreads over the cell, so this value depends on the cell's size. In r²SCAN+rVV10 it moves by +0.16 eV from Γ to the zone's boundary.", "HSE06": 1.84, "r²SCAN+rVV10": 1.68, "rev-vdW-DF2": 1.49}, {"member": "P_S in GeS", "HSE06": 1.77, "r²SCAN+rVV10": 1.74, "rev-vdW-DF2": 1.68}, {"member": "P_Se in GeSe", "note": "In rev-vdW-DF2 a carrier spreads over the cell, unlike in HSE06.", "HSE06": 1.59, "r²SCAN+rVV10": 1.45, "rev-vdW-DF2": 1.22}, {"member": "P_S in MoSSe", "HSE06": 1.93, "r²SCAN+rVV10": 1.93, "rev-vdW-DF2": 1.88}, {"member": "P_Se in MoSSe", "HSE06": 1.61, "r²SCAN+rVV10": 1.54, "rev-vdW-DF2": 1.44}, {"member": "P_S in WSSe", "HSE06": 2.04, "r²SCAN+rVV10": 2.01, "rev-vdW-DF2": 1.95}, {"member": "P_Se in WSSe", "note": "In rev-vdW-DF2 a carrier spreads over the cell, unlike in HSE06.", "HSE06": 1.62, "r²SCAN+rVV10": 1.5, "rev-vdW-DF2": 1.36}, {"member": "P_Te in WTe₂", "HSE06": 0.56, "r²SCAN+rVV10": 0.46, "rev-vdW-DF2": 0.41}, {"member": "P_S in PdS₂", "HSE06": 0.57, "r²SCAN+rVV10": 0.55, "rev-vdW-DF2": 0.56}, {"member": "P_Cl in ZrNCl", "HSE06": 4.62, "r²SCAN+rVV10": 5.0, "rev-vdW-DF2": 4.64}, {"member": "P_N in ZrNCl", "HSE06": 4.01, "r²SCAN+rVV10": 4.32, "rev-vdW-DF2": 4.07}, {"member": "P_S in TiS₃", "note": "At the charge 0, r²SCAN+rVV10 has another shape or spin than HSE06, and rev-vdW-DF2 starts from that.", "HSE06": 1.49, "r²SCAN+rVV10": 1.5, "rev-vdW-DF2": 1.38}, {"member": "P_S(inner) in TiS₃", "HSE06": 2.27, "r²SCAN+rVV10": 2.28, "rev-vdW-DF2": 2.02}, {"member": "P_Cl in BiOCl", "note": "At the charge 0 the same atoms were 0.3 eV lower as another defect, in HSE06, which isn't counted.", "HSE06": 4.42, "r²SCAN+rVV10": 4.98, "rev-vdW-DF2": 4.53}, {"member": "P_O in BiOCl", "HSE06": 5.7, "r²SCAN+rVV10": 6.22, "rev-vdW-DF2": 5.91}], "agreement": {"margin": 0.1, "all methods": {"on_each_member's_sign": {"agree": 39, "disagree": 0}, "on_each_pair's_order": {"agree": 652, "disagree": 16, "too_close_to_tell": 73}}, "r²SCAN+rVV10 against HSE06": {"on_each_member's_sign": {"agree": 39, "disagree": 0}, "on_each_pair's_order": {"agree": 676, "disagree": 0, "too_close_to_tell": 65}, "mean_difference": 0.0292, "mean_absolute_difference_as_percent_of_the_mean_size": 5.7, "mean_absolute_difference_in_changes_between_members_as_percent_of_their_mean_size": 15.7}, "rev-vdW-DF2 against HSE06": {"on_each_member's_sign": {"agree": 39, "disagree": 0}, "on_each_pair's_order": {"agree": 654, "disagree": 16, "too_close_to_tell": 71}, "mean_difference": -0.138, "mean_absolute_difference_as_percent_of_the_mean_size": 7.2, "mean_absolute_difference_in_changes_between_members_as_percent_of_their_mean_size": 14.2}}}, {"quantity": "the (+1/0) level, in eV above the middle of each method's own gap", "methods_and_checks": ["Plane-wave DFT, of single defects or pairs in free-standing monolayers, in cells of 72 to 252 sites at Γ, with no spin–orbit coupling. Each charge's lowest shape and spin was searched for, and charged cells are corrected to a lone defect. HSE06, r²SCAN+rVV10 and rev-vdW-DF2 are relaxed on their own lattices. The screened hybrid, whose exact exchange follows the sheet's screening, is a single point on HSE06's structure. X_Y is X on a site of Y, v a vacancy, ad an adatom and i an interstitial. The levels missed their lab check, by about 15% of the gap against 12 that were measured on substrates, and ordered those no better than chance. HSE06's type of doping was right in 24 of 26 cases. No formation energy was checked against a measurement."], "members": [{"member": "P_S in MoS₂", "note": "HSE06's gap is 2.22 eV. At the charge +1 the carrier is lower when spread over the cell in HSE06, where a higher state that holds it is counted.", "HSE06": -1.49, "screened hybrid": -1.43, "r²SCAN+rVV10": -1.21, "rev-vdW-DF2": -1.22}, {"member": "P_S in WS₂", "note": "HSE06's gap is 2.36 eV. The defect overlaps its images, so this value depends on the cell's size. In r²SCAN+rVV10 it moves by -0.14 eV from Γ to the zone's boundary. At the charge +1 the carrier is lower when spread over the cell in HSE06, where a higher state that holds it is counted.", "HSE06": -1.47, "screened hybrid": -1.43, "r²SCAN+rVV10": -1.29}, {"member": "P_Se in WSe₂", "note": "No such level was found in or near the gap."}, {"member": "P_Se in MoSe₂", "note": "HSE06's gap is 1.98 eV. At the charge +1 the carrier is lower when spread over the cell in HSE06 and r²SCAN+rVV10, where a higher state that holds it is counted.", "HSE06": -1.33, "screened hybrid": -1.31, "r²SCAN+rVV10": -1.19, "rev-vdW-DF2": -1.15}, {"member": "P_Te in MoTe₂", "note": "HSE06's gap is 1.57 eV.", "HSE06": -0.72, "screened hybrid": -0.73, "r²SCAN+rVV10": -0.69, "rev-vdW-DF2": -0.66}, {"member": "P_N in h-BN", "note": "No such level was found in or near the gap."}, {"member": "P_Se in InSe", "note": "HSE06's gap is 2.27 eV.", "HSE06": -0.5, "screened hybrid": -0.66, "r²SCAN+rVV10": -0.7, "rev-vdW-DF2": -0.47}, {"member": "P_S in HfS₂", "note": "HSE06's gap is 2.18 eV. In rev-vdW-DF2 a carrier spreads over the cell, unlike in HSE06. In HSE06 the charge 0 is never the lowest (negative U).", "HSE06": -0.26, "screened hybrid": -0.42, "r²SCAN+rVV10": -0.53, "rev-vdW-DF2": -0.49}, {"member": "P_S in ZrS₂", "note": "HSE06's gap is 2.05 eV. In rev-vdW-DF2 a carrier spreads over the cell, unlike in HSE06. In HSE06 the charge 0 is never the lowest (negative U).", "HSE06": 0.05, "screened hybrid": -0.12, "r²SCAN+rVV10": -0.16, "rev-vdW-DF2": -0.1}, {"member": "P_Se in HfSe₂", "note": "HSE06's gap is 1.36 eV. A carrier spreads over the cell at one of the two charges, so this value depends on the cell's size. In r²SCAN+rVV10 it moves by +0.10 eV from Γ to the zone's boundary. In HSE06 the charge 0 is never the lowest (negative U).", "HSE06": -0.44, "screened hybrid": -0.61, "r²SCAN+rVV10": -0.85, "rev-vdW-DF2": -0.9}, {"member": "P_Se in ZrSe₂", "note": "HSE06's gap is 1.21 eV. A carrier spreads over the cell at one of the two charges, so this value depends on the cell's size. In r²SCAN+rVV10 it moves by +0.12 eV from Γ to the zone's boundary. In HSE06 the charge 0 is never the lowest (negative U).", "HSE06": -0.23, "screened hybrid": -0.44, "r²SCAN+rVV10": -0.59, "rev-vdW-DF2": -0.69}, {"member": "P_Se in PtSe₂", "note": "HSE06's gap is 1.98 eV.", "HSE06": -0.84, "screened hybrid": -0.78, "r²SCAN+rVV10": -0.77, "rev-vdW-DF2": -0.62}, {"member": "P_S in PtS₂", "note": "HSE06's gap is 2.69 eV.", "HSE06": -1.09, "screened hybrid": -1.06, "r²SCAN+rVV10": -0.99, "rev-vdW-DF2": -0.84}, {"member": "P_S in SnS₂", "note": "HSE06's gap is 2.52 eV. In HSE06 the charge 0 is never the lowest (negative U).", "HSE06": 0.09, "screened hybrid": -0.1, "r²SCAN+rVV10": -0.17, "rev-vdW-DF2": 0.16}, {"member": "P_Se in SnSe₂", "note": "HSE06's gap is 1.52 eV. At the charge +1 the same atoms were 0.3 eV lower as another defect, in r²SCAN+rVV10's rough search, which isn't counted. In HSE06 the charge 0 is never the lowest (negative U).", "HSE06": 0.32, "screened hybrid": 0.12, "r²SCAN+rVV10": 0.06}, {"member": "P_Se in PdSe₂", "note": "HSE06's gap is 2.21 eV.", "HSE06": -0.95, "screened hybrid": -0.91, "r²SCAN+rVV10": -0.88, "rev-vdW-DF2": -0.75}, {"member": "P_Se in GaSe", "note": "HSE06's gap is 2.85 eV.", "HSE06": -1.02, "screened hybrid": -1.21, "r²SCAN+rVV10": -1.29, "rev-vdW-DF2": -0.94}, {"member": "P_S in GaS", "note": "HSE06's gap is 3.24 eV.", "HSE06": -1.57, "screened hybrid": -1.61, "r²SCAN+rVV10": -1.51, "rev-vdW-DF2": -1.31}, {"member": "P_Te in GaTe", "note": "HSE06's gap is 2.17 eV. In the screened hybrid the perfect sheet's own level for trapped holes is deeper than this one or within 0.2 eV of it, so in this step the defect holds them little better, if at all.", "HSE06": -1.17, "screened hybrid": -1.16, "r²SCAN+rVV10": -1.06, "rev-vdW-DF2": -0.85}, {"member": "P_N in MoSi₂N₄", "note": "No such level was found in or near the gap."}, {"member": "P_N(inner) in MoSi₂N₄", "note": "No such level was found in or near the gap."}, {"member": "P_N in WSi₂N₄", "note": "No such level was found in or near the gap."}, {"member": "P_N(inner) in WSi₂N₄", "note": "No such level was found in or near the gap."}, {"member": "P_S in SnS", "note": "HSE06's gap is 2.23 eV.", "HSE06": -0.38, "screened hybrid": -0.46, "r²SCAN+rVV10": -0.69, "rev-vdW-DF2": -0.47}, {"member": "P_Se in SnSe", "note": "HSE06's gap is 1.60 eV. A carrier spreads over the cell at one of the two charges, so this value depends on the cell's size. In r²SCAN+rVV10 it moves by +0.18 eV from Γ to the zone's boundary. At the charge +1 the carrier is lower when spread over the cell in r²SCAN+rVV10, where a higher state that holds it is counted.", "HSE06": -0.55, "screened hybrid": -0.59, "r²SCAN+rVV10": -0.81, "rev-vdW-DF2": -0.75}, {"member": "P_S in GeS", "note": "HSE06's gap is 2.46 eV.", "HSE06": -0.91, "screened hybrid": -1.09, "r²SCAN+rVV10": -1.13, "rev-vdW-DF2": -0.84}, {"member": "P_Se in GeSe", "note": "HSE06's gap is 1.91 eV. The defect overlaps its images, so this value depends on the cell's size. In r²SCAN+rVV10 it moves by -0.25 eV from Γ to the zone's boundary.", "HSE06": -1.01, "screened hybrid": -1.09, "r²SCAN+rVV10": -0.9}, {"member": "P_S in MoSSe", "note": "HSE06's gap is 2.10 eV.", "HSE06": -1.26, "screened hybrid": -1.22, "r²SCAN+rVV10": -1.11, "rev-vdW-DF2": -1.08}, {"member": "P_Se in MoSSe", "note": "HSE06's gap is 2.10 eV. At the charge +1 the carrier is lower when spread over the cell in HSE06, where a higher state that holds it is counted.", "HSE06": -1.42, "screened hybrid": -1.33, "r²SCAN+rVV10": -1.12, "rev-vdW-DF2": -1.12}, {"member": "P_S in WSSe", "note": "HSE06's gap is 2.24 eV. At the charge +1 the carrier is lower when spread over the cell in HSE06 and r²SCAN+rVV10, where a higher state that holds it is counted.", "HSE06": -1.46, "screened hybrid": -1.41, "r²SCAN+rVV10": -1.27, "rev-vdW-DF2": -1.25}, {"member": "P_Se in WSSe", "note": "HSE06's gap is 2.24 eV. The defect overlaps its images, so this value depends on the cell's size.", "HSE06": -1.36, "screened hybrid": -1.31}, {"member": "P_Te in WTe₂", "note": "HSE06's gap is 1.53 eV.", "HSE06": -0.8, "screened hybrid": -0.84, "r²SCAN+rVV10": -0.81, "rev-vdW-DF2": -0.76}, {"member": "P_S in PdS₂", "note": "HSE06's gap is 2.19 eV.", "HSE06": -1.0, "screened hybrid": -0.94, "r²SCAN+rVV10": -0.92, "rev-vdW-DF2": -0.83}, {"member": "P_Cl in ZrNCl", "note": "HSE06's gap is 2.89 eV.", "HSE06": 0.14, "screened hybrid": 0.18, "r²SCAN+rVV10": 0.0, "rev-vdW-DF2": -0.11}, {"member": "P_N in ZrNCl", "note": "HSE06's gap is 2.89 eV. In HSE06 the charge +1 is never the lowest (negative U).", "HSE06": -0.62, "screened hybrid": -0.6, "r²SCAN+rVV10": -0.68, "rev-vdW-DF2": -0.66}, {"member": "P_S in TiS₃", "note": "HSE06's gap is 1.09 eV. At the charge +1, r²SCAN+rVV10 has another shape or spin than HSE06, and rev-vdW-DF2 starts from that. At the charge 0, r²SCAN+rVV10 has another shape or spin than HSE06, and rev-vdW-DF2 starts from that. In the screened hybrid the charge 0 is never the lowest (negative U).", "HSE06": 0.09, "screened hybrid": 0.07, "r²SCAN+rVV10": -0.06, "rev-vdW-DF2": -0.09}, {"member": "P_S(inner) in TiS₃", "note": "HSE06's gap is 1.09 eV.", "HSE06": -0.14, "screened hybrid": -0.19, "r²SCAN+rVV10": -0.2, "rev-vdW-DF2": -0.25}, {"member": "P_Cl in BiOCl", "note": "HSE06's gap is 3.77 eV. A carrier spreads over the cell at one of the two charges, so this value depends on the cell's size. In r²SCAN+rVV10 it moves by -0.00 eV from Γ to the zone's boundary. At the charge +1, r²SCAN+rVV10 has another shape or spin than HSE06, and rev-vdW-DF2 starts from that. At the charge 0 the same atoms were 0.3 eV lower as another defect, in HSE06, which isn't counted. In HSE06 the charge +1 is never the lowest (negative U).", "HSE06": 0.2, "screened hybrid": 0.08, "r²SCAN+rVV10": 0.03, "rev-vdW-DF2": 0.07}, {"member": "P_O in BiOCl", "note": "HSE06's gap is 3.77 eV. In HSE06 the charge 0 is never the lowest (negative U).", "HSE06": 1.43, "screened hybrid": 1.22, "r²SCAN+rVV10": 0.96, "rev-vdW-DF2": 1.06}], "agreement": {"margin": 0.1, "all methods": {"on_each_member's_sign": {"agree": 27, "disagree": 2, "too_close_to_tell": 4}, "on_each_pair's_order": {"agree": 401, "disagree": 16, "too_close_to_tell": 111}}, "screened hybrid against HSE06": {"on_each_member's_sign": {"agree": 29, "disagree": 0, "too_close_to_tell": 4}, "on_each_pair's_order": {"agree": 460, "disagree": 0, "too_close_to_tell": 68}, "mean_difference": -0.0518, "mean_absolute_difference_as_percent_of_the_mean_size": 11.1, "mean_absolute_difference_in_changes_between_members_as_percent_of_their_mean_size": 15.0}, "r²SCAN+rVV10 against HSE06": {"on_each_member's_sign": {"agree": 26, "disagree": 0, "too_close_to_tell": 6}, "on_each_pair's_order": {"agree": 404, "disagree": 7, "too_close_to_tell": 85}, "mean_difference": -0.0694, "mean_absolute_difference_as_percent_of_the_mean_size": 23.9, "mean_absolute_difference_in_changes_between_members_as_percent_of_their_mean_size": 31.8}, "rev-vdW-DF2 against HSE06": {"on_each_member's_sign": {"agree": 24, "disagree": 1, "too_close_to_tell": 4}, "on_each_pair's_order": {"agree": 322, "disagree": 9, "too_close_to_tell": 75}, "mean_difference": 0.00828, "mean_absolute_difference_as_percent_of_the_mean_size": 25.2, "mean_absolute_difference_in_changes_between_members_as_percent_of_their_mean_size": 35.0}}}, {"quantity": "the (0/-1) level, in eV above the middle of each method's own gap", "methods_and_checks": ["Plane-wave DFT, of single defects or pairs in free-standing monolayers, in cells of 72 to 252 sites at Γ, with no spin–orbit coupling. Each charge's lowest shape and spin was searched for, and charged cells are corrected to a lone defect. HSE06, r²SCAN+rVV10 and rev-vdW-DF2 are relaxed on their own lattices. The screened hybrid, whose exact exchange follows the sheet's screening, is a single point on HSE06's structure. X_Y is X on a site of Y, v a vacancy, ad an adatom and i an interstitial. The levels missed their lab check, by about 15% of the gap against 12 that were measured on substrates, and ordered those no better than chance. HSE06's type of doping was right in 24 of 26 cases. No formation energy was checked against a measurement."], "members": [{"member": "P_S in MoS₂", "note": "HSE06's gap is 2.22 eV.", "HSE06": -0.36, "screened hybrid": -0.33, "r²SCAN+rVV10": -0.29, "rev-vdW-DF2": -0.33}, {"member": "P_S in WS₂", "note": "HSE06's gap is 2.36 eV. In r²SCAN+rVV10 with spin–orbit coupling a carrier spreads over the cell, unlike in HSE06.", "HSE06": -0.52, "screened hybrid": -0.48, "r²SCAN+rVV10": -0.42, "rev-vdW-DF2": -0.46}, {"member": "P_Se in WSe₂", "note": "HSE06's gap is 2.08 eV. In r²SCAN+rVV10 with spin–orbit coupling a carrier spreads over the cell, unlike in HSE06.", "HSE06": -0.47, "screened hybrid": -0.42, "r²SCAN+rVV10": -0.38, "rev-vdW-DF2": -0.41}, {"member": "P_Se in MoSe₂", "note": "HSE06's gap is 1.98 eV.", "HSE06": -0.29, "screened hybrid": -0.26, "r²SCAN+rVV10": -0.22, "rev-vdW-DF2": -0.27}, {"member": "P_Te in MoTe₂", "note": "HSE06's gap is 1.57 eV.", "HSE06": -0.11, "screened hybrid": -0.08, "r²SCAN+rVV10": -0.05, "rev-vdW-DF2": -0.09}, {"member": "P_N in h-BN", "note": "HSE06's gap is 5.67 eV. In HSE06 and the screened hybrid electrons reach far into the cell's vacuum, so that state may not be bound.", "HSE06": 3.14, "screened hybrid": 3.42}, {"member": "P_Se in InSe", "note": "HSE06's gap is 2.27 eV.", "HSE06": 0.0, "screened hybrid": 0.02, "r²SCAN+rVV10": -0.07, "rev-vdW-DF2": 0.07}, {"member": "P_S in HfS₂", "note": "HSE06's gap is 2.18 eV. In rev-vdW-DF2 a carrier spreads over the cell, unlike in HSE06. In HSE06 the charge 0 is never the lowest (negative U).", "HSE06": -0.29, "screened hybrid": -0.31, "r²SCAN+rVV10": -0.35, "rev-vdW-DF2": -0.32}, {"member": "P_S in ZrS₂", "note": "HSE06's gap is 2.05 eV. In rev-vdW-DF2 a carrier spreads over the cell, unlike in HSE06. In HSE06 the charge 0 is never the lowest (negative U).", "HSE06": -0.27, "screened hybrid": -0.3, "r²SCAN+rVV10": -0.3, "rev-vdW-DF2": -0.31}, {"member": "P_Se in HfSe₂", "note": "HSE06's gap is 1.36 eV. A carrier spreads over the cell, so this is a shallow, band-like level whose depth is mostly set by the cell's size, above all in the screened hybrid. In r²SCAN+rVV10 it moves by -0.23 eV from Γ to the zone's boundary. In HSE06 the charge 0 is never the lowest (negative U).", "HSE06": -0.45, "screened hybrid": -0.46, "r²SCAN+rVV10": -0.28, "rev-vdW-DF2": -0.09}, {"member": "P_Se in ZrSe₂", "note": "HSE06's gap is 1.21 eV. A carrier spreads over the cell, so this is a shallow, band-like level whose depth is mostly set by the cell's size, above all in the screened hybrid. In r²SCAN+rVV10 it moves by -0.23 eV from Γ to the zone's boundary. In HSE06 the charge 0 is never the lowest (negative U).", "HSE06": -0.4, "screened hybrid": -0.4, "r²SCAN+rVV10": -0.25, "rev-vdW-DF2": -0.07}, {"member": "P_Se in PtSe₂", "note": "HSE06's gap is 1.98 eV.", "HSE06": 0.2, "screened hybrid": 0.27, "r²SCAN+rVV10": 0.25, "rev-vdW-DF2": 0.26}, {"member": "P_S in PtS₂", "note": "HSE06's gap is 2.69 eV.", "HSE06": 0.16, "screened hybrid": 0.18, "r²SCAN+rVV10": 0.2, "rev-vdW-DF2": 0.18}, {"member": "P_S in SnS₂", "note": "HSE06's gap is 2.52 eV. In HSE06 the charge 0 is never the lowest (negative U).", "HSE06": 0.07, "screened hybrid": 0.1, "r²SCAN+rVV10": 0.04, "rev-vdW-DF2": 0.02}, {"member": "P_Se in SnSe₂", "note": "HSE06's gap is 1.52 eV. In HSE06 the charge 0 is never the lowest (negative U).", "HSE06": 0.07, "screened hybrid": 0.08, "r²SCAN+rVV10": 0.03, "rev-vdW-DF2": 0.0}, {"member": "P_Se in PdSe₂", "note": "HSE06's gap is 2.21 eV.", "HSE06": 0.5, "screened hybrid": 0.51, "r²SCAN+rVV10": 0.43, "rev-vdW-DF2": 0.36}, {"member": "P_Se in GaSe", "note": "HSE06's gap is 2.85 eV.", "HSE06": -0.27, "screened hybrid": -0.24, "r²SCAN+rVV10": -0.33, "rev-vdW-DF2": -0.11}, {"member": "P_S in GaS", "note": "HSE06's gap is 3.24 eV.", "HSE06": -0.25, "screened hybrid": -0.23, "r²SCAN+rVV10": -0.28, "rev-vdW-DF2": -0.26}, {"member": "P_Te in GaTe", "note": "HSE06's gap is 2.17 eV.", "HSE06": -0.23, "screened hybrid": -0.2, "r²SCAN+rVV10": -0.19, "rev-vdW-DF2": -0.09}, {"member": "P_N in MoSi₂N₄", "note": "No such level was found in or near the gap."}, {"member": "P_N(inner) in MoSi₂N₄", "note": "HSE06's gap is 2.28 eV. At the charge -1 the carrier is lower when spread over the cell in HSE06, where a higher state that holds it is counted.", "HSE06": 1.54, "screened hybrid": 1.43, "r²SCAN+rVV10": 1.3, "rev-vdW-DF2": 1.27}, {"member": "P_N in WSi₂N₄", "note": "No such level was found in or near the gap."}, {"member": "P_N(inner) in WSi₂N₄", "note": "HSE06's gap is 2.64 eV.", "HSE06": 1.06, "screened hybrid": 1.0, "r²SCAN+rVV10": 0.89, "rev-vdW-DF2": 0.89}, {"member": "P_S in SnS", "note": "HSE06's gap is 2.23 eV.", "HSE06": -0.37, "screened hybrid": -0.39, "r²SCAN+rVV10": -0.4, "rev-vdW-DF2": -0.35}, {"member": "P_Se in SnSe", "note": "HSE06's gap is 1.60 eV. A carrier spreads over the cell, so this is a shallow, band-like level whose depth is mostly set by the cell's size, above all in the screened hybrid. In r²SCAN+rVV10 it moves by -0.15 eV from Γ to the zone's boundary.", "HSE06": -0.47, "screened hybrid": -0.54, "r²SCAN+rVV10": -0.41, "rev-vdW-DF2": -0.27}, {"member": "P_S in GeS", "note": "HSE06's gap is 2.46 eV.", "HSE06": -0.17, "screened hybrid": -0.16, "r²SCAN+rVV10": -0.16, "rev-vdW-DF2": -0.13}, {"member": "P_Se in GeSe", "note": "HSE06's gap is 1.91 eV. In rev-vdW-DF2 a carrier spreads over the cell, unlike in HSE06.", "HSE06": -0.34, "screened hybrid": -0.35, "r²SCAN+rVV10": -0.27, "rev-vdW-DF2": -0.22}, {"member": "P_S in MoSSe", "note": "HSE06's gap is 2.10 eV.", "HSE06": -0.18, "screened hybrid": -0.16, "r²SCAN+rVV10": -0.12, "rev-vdW-DF2": -0.17}, {"member": "P_Se in MoSSe", "note": "HSE06's gap is 2.10 eV.", "HSE06": -0.41, "screened hybrid": -0.37, "r²SCAN+rVV10": -0.31, "rev-vdW-DF2": -0.34}, {"member": "P_S in WSSe", "note": "HSE06's gap is 2.24 eV.", "HSE06": -0.36, "screened hybrid": -0.32, "r²SCAN+rVV10": -0.28, "rev-vdW-DF2": -0.31}, {"member": "P_Se in WSSe", "note": "HSE06's gap is 2.24 eV. In rev-vdW-DF2 and r²SCAN+rVV10 with spin–orbit coupling a carrier spreads over the cell, unlike in HSE06.", "HSE06": -0.56, "screened hybrid": -0.51, "r²SCAN+rVV10": -0.43, "rev-vdW-DF2": -0.42}, {"member": "P_Te in WTe₂", "note": "HSE06's gap is 1.53 eV.", "HSE06": -0.24, "screened hybrid": -0.21, "r²SCAN+rVV10": -0.17, "rev-vdW-DF2": -0.19}, {"member": "P_S in PdS₂", "note": "HSE06's gap is 2.19 eV.", "HSE06": 0.58, "screened hybrid": 0.58, "r²SCAN+rVV10": 0.48, "rev-vdW-DF2": 0.4}, {"member": "P_Cl in ZrNCl", "note": "HSE06's gap is 2.89 eV.", "HSE06": 1.04, "screened hybrid": 0.91, "r²SCAN+rVV10": 0.72, "rev-vdW-DF2": 0.82}, {"member": "P_N in ZrNCl", "note": "No such level was found in or near the gap."}, {"member": "P_S in TiS₃", "note": "HSE06's gap is 1.09 eV. At the charge 0, r²SCAN+rVV10 has another shape or spin than HSE06, and rev-vdW-DF2 starts from that. In the screened hybrid the charge 0 is never the lowest (negative U).", "HSE06": 0.13, "screened hybrid": 0.05, "r²SCAN+rVV10": 0.22, "rev-vdW-DF2": 0.27}, {"member": "P_S(inner) in TiS₃", "note": "HSE06's gap is 1.09 eV.", "HSE06": 0.12, "screened hybrid": 0.14, "r²SCAN+rVV10": 0.22, "rev-vdW-DF2": 0.33}, {"member": "P_Cl in BiOCl", "note": "HSE06's gap is 3.77 eV. At the charge 0 the same atoms were 0.3 eV lower as another defect, in HSE06, which isn't counted. In HSE06 the charge 0 is never the lowest (negative U).", "HSE06": 0.37, "screened hybrid": 0.21, "r²SCAN+rVV10": -0.04, "rev-vdW-DF2": 0.31}, {"member": "P_O in BiOCl", "note": "HSE06's gap is 3.77 eV. In HSE06 the charge 0 is never the lowest (negative U).", "HSE06": -0.33, "screened hybrid": -0.3, "r²SCAN+rVV10": -0.36, "rev-vdW-DF2": -0.22}], "agreement": {"margin": 0.1, "all methods": {"on_each_member's_sign": {"agree": 27, "disagree": 0, "too_close_to_tell": 9}, "on_each_pair's_order": {"agree": 414, "disagree": 19, "too_close_to_tell": 197}}, "screened hybrid against HSE06": {"on_each_member's_sign": {"agree": 31, "disagree": 0, "too_close_to_tell": 5}, "on_each_pair's_order": {"agree": 494, "disagree": 0, "too_close_to_tell": 136}, "mean_difference": 0.00667, "mean_absolute_difference_as_percent_of_the_mean_size": 10.0, "mean_absolute_difference_in_changes_between_members_as_percent_of_their_mean_size": 10.3}, "r²SCAN+rVV10 against HSE06": {"on_each_member's_sign": {"agree": 30, "disagree": 0, "too_close_to_tell": 5}, "on_each_pair's_order": {"agree": 417, "disagree": 4, "too_close_to_tell": 174}, "mean_difference": -0.00229, "mean_absolute_difference_as_percent_of_the_mean_size": 25.0, "mean_absolute_difference_in_changes_between_members_as_percent_of_their_mean_size": 26.5}, "rev-vdW-DF2 against HSE06": {"on_each_member's_sign": {"agree": 28, "disagree": 0, "too_close_to_tell": 7}, "on_each_pair's_order": {"agree": 409, "disagree": 11, "too_close_to_tell": 175}, "mean_difference": 0.0357, "mean_absolute_difference_as_percent_of_the_mean_size": 28.3, "mean_absolute_difference_in_changes_between_members_as_percent_of_their_mean_size": 30.4}}}]}